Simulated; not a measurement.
{"formula": "Rh12GaB6", "space_group": "Im-3", "property": "electric field gradients and quadrupole couplings", "method": {"name": "r²SCAN", "program": "dft", "known_error": "In our tests on 74 crystals, none a known magnet or with a U, 83 quadrupole couplings lay typically 10% from the measured ones, but small ones can be far off, and in four salts with nearly degenerate d orbitals Fe's Mössbauer splittings were mostly 1.6 to 3 times too large."}, "notes": ["The gradients are for atoms at rest. Vzz is the tensor's principal value of largest size. A coupling is the size of eQVzz/h, for the isotope's tabulated quadrupole moment Q (Stone, IAEA, INDC(NDS)-0833, 2021).", "The gradients are those of the magnetic state, whose order, uneven filling of the orbitals or slight distortion can give a site a gradient or an asymmetry that the structure's symmetry forbids. Where it makes a site's atoms differ, the largest is given. An NQR line leaves out the hyperfine field of that order, which would split it."], "caution": "Some of these results are doubtful; see the notes after them.", "values": {"sites": {"Rh": {"Vzz_1e21_V_per_m2": -3.88, "asymmetry": 0.06}, "Ga": {"Vzz_1e21_V_per_m2": 0.0}, "B": {"Vzz_1e21_V_per_m2": -0.42, "asymmetry": 0.87, "Vzz_axis": "along ⟨100⟩", "isotope": "11B", "quadrupole_coupling_size_MHz": 0.409, "highest_NQR_line_MHz": 0.228}}}, "structure": {"cell": {"a": 7.58}, "sites": [["Rh", "24g", 0, 0.1823, 0.3079], ["Ga", "2a", 0, 0, 0], ["B", "12e", 0.1199, 0, 0.5]], "relaxed_in": "r²SCAN", "starting_structure": "a calculated one from the Alexandria database"}, "ground_state": {"method": "r²SCAN", "program": "dft", "energy_above_hull_meV_per_atom": 33, "magnetic_order": "ferromagnetic", "kind_of_order_is_decided_in_this_method": false}, "notes_on_the_results": {"notes": ["By Löwdin's projections, B's p orbital along the axis of Vzz holds 0.86 electrons, and the two across it 0.81 each on average. These counts move charge from anions to cations, so they compare only between sites with like neighbours, and to about 0.03 electron. In our tests an imbalance of under 0.2 electron followed the gradient poorly.", "At Rh, a coarser mesh of k-points may change the gradient by up to a quarter, or by 0.04 × 10²¹ V/m² where it is small.", "Where the asymmetry is near 1, Vzz's sign and axis say little.", "The remaining notes are on the crystal's structure and ground state.", "The magnetic order is undecided, since the lowest states are too close to rank with confidence. DFT often gives a metal weak moments that the real one lacks, so this one's may not be real."]}, "run_times": {"this_property": ["r²SCAN single point with electric field gradients, 2 runs (19 atoms, spin-polarised): 24 s (864 k-points) and 38 s (8×8×8 k-mesh) on 16 vCPUs.", "r²SCAN single point (19 atoms, 8×8×8 k-mesh, spin-polarised): 67 s on 16 vCPUs (Intel Xeon).", "Together these used 34 vCPU-minutes."]}}